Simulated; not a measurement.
{"formula": "YHfIr", "space_group": "Pnma", "property": "optical response and colour of a metal", "method": {"name": "r²SCAN", "program": "dft", "known_error": "In our tests on 21 metals, its reflectance near 633 nm missed the measured one by 4 percentage points in the median, but by 19 to 28 in copper, TiN and AuAl₂, and in an earlier test by 38 in VN."}, "notes": ["The spectrum is that of independent particles, without local fields or spin–orbit coupling. The free electrons' damping isn't calculated, but taken as 0.1 eV. The transitions between bands are smeared by 0.1 eV, and their lifetimes, which would smooth peaks and dips, are left out.", "A reflectance is a flat surface's at normal incidence, and the colour is that of its mirror reflection in daylight. They and ε are means over polarisations. The film is free-standing and has that mean ε, and the sunlight is AM1.5G. The sphere is far smaller than the wavelength, and a value for a range is a mean over photon energy.", "The lowest plasmon is taken as the first energy at which ε₁ rises through zero with an ε₂ under 2, or under 5 if that zero is sharp. The strongest peak of energy loss can lie far higher. Over 8 eV ε₁ often grazes zero, so the plasmon can be many eV wide, and another zero could have counted. Its energy hasn't been tested against measurement."], "structure": {"cell": {"a": 7.022, "b": 4.546, "c": 8.286}, "sites": [["Y", "4c", 0.0139, 0.25, 0.1779], ["Hf", "4c", 0.141, 0.25, 0.5731], ["Ir", "4c", 0.2702, 0.25, 0.9082]], "relaxed_in": "r²SCAN", "starting_structure": "a guess, made by putting other elements into another crystal's structure, and relaxing or resizing it with learned potentials"}, "values": {"unscreened_plasma_energy_of_free_electrons_eV": 2.54, "least_unscreened_plasma_energy_over_polarisations_eV": 2.11, "polarisation_of_plasmon_and_onset": "along b", "lowest_plasmon_eV": 14.34, "interband_onset_eV": null, "reflectance_percent": {"450 nm": 41, "550 nm": 44, "633 nm": 47, "650 nm": 47}, "permittivity_at_633_nm": {"ε1": 4.4, "ε2": 17}, "interband_ε2": {"0.5 eV": 66, "0.75 eV": 36, "1 eV": 21, "1.25 eV": 17, "1.5 eV": 17, "2 eV": 16, "3 eV": 14, "5 eV": 12}, "colour_CIELAB": {"L*": 72, "a*": 3, "b*": 3, "C*": 5}, "sunlight_absorbed_by_an_opaque_piece_percent": 50, "daylight_through_a_10_nm_film_percent": 31, "width_of_hyperbolic_range_eV": 0.0, "absorption_of_a_small_sphere_in_water_um2_per_um3": {"400 to 700 nm": 14, "700 to 1350 nm": 6.9}, "mean_interband_ε2_from_800_to_2500_nm": 28}, "ground_state": {"method": "r²SCAN", "program": "dft", "energy_above_hull_meV_per_atom": 0, "magnetic_order": "none"}, "notes_on_the_results": {"notes": ["The free electrons' plasma energy is 2.54 eV (2.1 along a, 3.1 along b and 2.3 along c). The plasmon is given for light polarised along b, where the crystal conducts best. That polarisation's ε₁ first rises through zero at 1.16 eV, but with an ε₂ of 12 that is too damped to count as a plasmon. The lowest zero that is sharp, or has little loss, is the plasmon at 14.34 eV.", "For light polarised along b, the ε₂ of the transitions between bands is already over 1 at 0.3 eV, the lowest energy that is looked at, so no onset is given. A clear window, in which it stays under 1 just above the plasmon, is looked for only where the plasmon lies under 5 eV.", "At 633 nm, depending on the polarisation, it reflects 47% along a, 50% along b and 44% along c, a contrast of 6 points.", "The absorption of a small sphere of it in water has no strong, clear peak between 0.5 and 5 eV, but rises to 45 μm² per μm³ by 5 eV. The sphere's plasmon needs ε₁ near −3.5 and a small ε₂.", "From 0.87 eV to 1.27 eV, ε₁ is negative for one polarisation and positive for another, and that is the widest of several such stretches. But to count as hyperbolic it has to be larger in size than ε₂ in both, and no such range is 0.05 eV wide. Within that stretch it comes nearest at 1.04 eV, where ε is 5.2 + 27i along a, −5.8 + 13i along b and −7.2 + 22i along c."]}, "run_times": {"this_property": ["r²SCAN single point with independent-particle optics (12 atoms, 224 k-points, 112-point k-mesh for the optics, 245 bands, k·p interpolation between the k-points): 3.0 min on 4 vCPUs (AMD EPYC)."]}}